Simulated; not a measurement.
{"formula": "Sc2V4Co3C3", "space_group": "C2/c", "property": "orbital make-up of the electronic states", "method": {"name": "r²SCAN, with Löwdin's projections of the states", "program": "our DFT code", "known_error": "In our tests on 61 crystals, our DFT code and VASP agreed within 0.05 eV on a centre and 1 point on a share nine times in ten, but another choice of orbitals often changes a share by 10 to 60% of itself, and typically moves a centre by 0.1 eV, or by 0.3 for an early metal's d and 0.7 for a metal's p."}, "notes": ["Our DFT code projects the states on free atoms' orbitals, made orthogonal by Löwdin's method, and our own script averages over energy, so counts and shares are approximate.", "A shell's centre is the mean energy of the middle 80% of its filled states, over all its element's atoms, and its marks are the means around their 10% and 90% points. Its count includes its share of the bonds, so a formally empty shell has one too.", "Energies are from the Fermi level, and states are counted down to −12 eV, or −17 for Sc 3d, V 3d and C 2p. A shell may have gaps between its marks, so its centre is a mean and needn't be a level. Weight in a distant band can pull a mark far out, and the centre too.", "Densities of states are of both spins, and are converged to about 5%, except beside narrow peaks and in dips. Those at the Fermi level are averaged over about 0.1 eV, so beside a steep edge they take in its tail.", "The rest of the states lies in shells that aren't named, such as most elements' outer s, or in no orbital, as between the atoms. Most metals' empty p shells aren't projected on, so their neighbours' counts and shares take in part of that weight.", "The d shell of Sc is wide enough to take in part of the neighbours' states, so its weight in the filled states and at the Fermi level can be too high.", "The remaining notes are on the crystal's structure and ground state.", "r²SCAN puts the magnetic metals Cr, Fe and Co too low in energy beside many of their compounds, so one that has been made can seem unstable, most of all where that element is among its competing phases.", "r²SCAN can give a metal moments that are too large, or that the real one lacks, and can choose the wrong order."], "structure": {"cell": {"a": 8.879, "b": 5.139, "c": 12.896, "beta": 103.83}, "sites": [["Sc", "8f", 0.039, 0.0815, 0.8796], ["V", "8f", 0.1115, 0.4072, 0.0838], ["V", "8f", 0.2261, 0.4208, 0.4165], ["Co", "4e", 0, 0.4173, 0.25], ["Co", "8f", 0.2488, 0.1639, 0.2498], ["C", "4c", 0.25, 0.25, 0], ["C", "8f", 0.0865, 0.2594, 0.4999]], "relaxed_in": "r²SCAN", "starting_structure": "a calculated one from the Open Quantum Materials Database"}, "values": {"filled_shells": {"Sc 3d": {"electrons_per_atom": 1.9, "centre_eV": -2.49, "lower_mark_eV": -6.9, "upper_mark_eV": -0.4}, "V 3d": {"electrons_per_atom": 3.9, "centre_eV": -2.62, "lower_mark_eV": -6.0, "upper_mark_eV": -0.5}, "Co 3d": {"electrons_per_atom": 7.7, "centre_eV": -2.51, "lower_mark_eV": -3.9, "upper_mark_eV": -0.9}, "C 2p": {"electrons_per_atom": 3.3, "centre_eV": -3.99, "lower_mark_eV": -5.5, "upper_mark_eV": -2.3}}, "states_at_the_fermi_level_per_eV_per_atom": 0.51, "mean_states_per_eV_per_atom_in_ranges_from_the_fermi_level": {"−1.5 to 0 eV": 0.7, "−0.3 to 0 eV": 0.62, "0 to 0.3 eV": 0.67, "0 to 1.5 eV": 0.84}, "shares_at_the_fermi_level_percent": {"Co 3d": 40, "V 3d": 37, "Sc 3d": 11, "C 2p": 3, "the rest": 10}, "states_at_the_fermi_level_per_eV_per_atom_of_its_element": {"Sc 3d": 0.34, "V 3d": 0.57, "Co 3d": 0.81, "C 2p": 0.057}}, "ground_state": {"method": "r²SCAN", "program": "our DFT code", "energy_above_hull_meV_per_atom": 36, "magnetic_order": "antiferromagnetic"}, "notes_on_the_results": {"notes": ["Within 1.5 eV of the Fermi level the density of states, per eV and atom and averaged over about 0.1 eV, is highest (1.07) at +0.90 eV. Within 1.5 eV of the Fermi level it is lowest (0.51) at the Fermi level."]}, "run_times": {"this_property": ["Our DFT code, r²SCAN single point with density of states (24 atoms, 8×8×8 k-mesh, 15×15×15 k-mesh for the density of states, spin-polarised): 33 min on 16 vCPUs (Intel Xeon)."]}}